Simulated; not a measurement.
{"property": "core-level binding energies and their shifts (XPS)", "surface": "bare W(110)", "species": "AcOH (acetic acid), adsorbed whole. 1 of its C is bonded to 1 W of the surface; 1 of its O is bonded to 2 W of the surface; 1 of its O is bonded to 1 W of the surface.", "structure_from": "r²SCAN+rVV10 in our DFT code relaxed it, after a search with a learned potential. It's the lowest structure found in which the adsorbate stays whole, but the search also met a lower product of a reaction. In that functional it lies at -2.12 eV from the clean slab and the free adsorbate.", "series": ["Core levels after adsorption of the carboxylic acids, RCOOH, on bare W(110), changing the group R", "Core levels after adsorption of AcOH on the close-packed faces of bare metals, changing the metal", "Core levels after adsorption of AcOH on the metals, nitrides and oxides that meet in selective deposition, changing the surface"], "slab": "The slab was cut from the bulk crystal, with 4 atomic layers. The lowest 2 are held at the bulk's places. Here its cell has 64 W, 2 C, 2 O and 4 H in all, on 1.13 nm², which makes 0.88 of the added species per nm².", "definition": "A binding energy is the energy that takes one electron out of that atom's core shell, with the other electrons relaxed and the nuclei held, as in the main line of an X-ray photoelectron spectrum (XPS). It counts from the Fermi level. For a shift from a gas, the clean face's work function is added. A shift is this line less the other, so that a positive one is a higher binding energy. Its initial-state part is the change in the depth of the shell's Kohn–Sham level without a hole, and its final-state part is the rest, which is negative where the hole is better screened. Satellites, multiplets and vibrations are left out.", "method": "Plane-wave PAW DFT in VASP 6.6.1, in r²SCAN, RPBE and PBEsol, all on that one structure, with a cutoff of 450 eV, real-space projectors, Gaussian smearing of 0.15 eV, a Γ-centred 3×3 mesh, and the Coulomb kernel cut off across the vacuum. The PAW files are W_sv_GW, C, O and H. Each energy is the difference of two self-consistent total energies, with and without the hole (ΔSCF). The hole is spherical and has no spin, and the rest of the core is frozen. The runs have no spin. The electron goes to the Fermi level. Our own classical correction, for a charge and its mirror image with the calculated dipole, takes out the repulsion of the hole's periodic images. Charges are Bader's, from critic2, and count the hole's own. They're only a rough guide to a shift, since a hole makes its atom's basin swell, and the border between two atoms of one element moves easily. So a species' gain of Bader electrons overstates what the hole draws from the slab, most of all where its atom is bonded to the surface. A bond here is a distance within about 0.4 Å of the sum of two covalent radii.", "scale": "The calculation gives only differences, so each functional is made to match one measured line of each element, which no shift depends on: O 1s at 539.9 eV in H2O gas (as given by Ozaki et al., 2016); C 1s at 290.84 eV in CH4 gas (as given by Wang and Chong, 2025); W 4f7/2 at 31.4 eV from the Fermi level in tungsten (as given by the X-Ray Data Booklet).", "known_errors": "Our lab check was on faces of metals, clean and with atoms or small molecules. r²SCAN missed 19 measured shifts of the substrate's own top atoms by 0.07 eV on average, or 20% of their mean size (RPBE by 0.06 eV and PBEsol by 0.06 eV), and by 0.1 at most, and had the right sign in 15 of the 15 of 0.2 eV or more. It missed 34 binding energies by 0.20 eV on average, or 0.05% (RPBE by 0.26 eV and PBEsol by 0.27 eV), and by 0.7 at most. In a change of those from one species or surface to another it missed by 0.29 eV, or 23% of the changes' mean size. That met our own marks. It had no case like this one, with such a species on this sort of substrate, so these values' errors may be larger. On the molecules by which we chose the PAW files, r²SCAN's shifts differed on average from those of all-electron PySCF, whose whole core relaxes, by 0.03 eV for O (2%; 8 molecules; 0.05 eV in the final-state part alone), 0.05 eV for C (1%; 10 molecules; 0.03 eV in the final-state part alone) and 0.07 eV for W (1%; 4 molecules; 0.03 eV in the final-state part alone). In tests on Al, Cu or Ru, a line moved by 0.02 eV on average and 0.07 at most with the holes twice as far apart, at the same coverage (6 holes, in PBEsol); by 0.01 eV on average and 0.02 at most with a finer k-mesh (6 holes, in PBEsol); by 0.04 eV on average and 0.14 at most with a cutoff of 600 eV and exact projectors (6 holes, in r²SCAN). At the top of a tall species the holes' distance moved one by 0.11 eV. No thicker slab of a metal was tested. No shift of a surface species from a free molecule was checked against measurements, and such a one also has the error of the face's vacuum level. The lines are for this coverage, and include the field of the species in the other cells. In three PBEsol tests outside metals, a quarter of the coverage moved a line by 0.14 to 0.37 eV, or 14 to 27% of the species' change to the vacuum level. A line also depends on its structure: bonds 0.02 Å shorter moved one molecule's Hf 4f by 0.22 eV.", "substrate": {"about": "Its own lines are of a hole in a supercell of 64 atoms of the bulk crystal, at the slab's calculated lattice. The scales' crystals have lattices of their own, so even a pure metal's line can differ a little from the one that sets its scale.", "binding_energy_eV": {"W 4f7/2": {"r²SCAN": 31.39, "RPBE": 31.39, "PBEsol": 31.39}}, "clean_face's_work_function_eV": {"r²SCAN": 4.92, "RPBE": 4.68, "PBEsol": 4.92}, "work_function_with_the_species_in_r²SCAN_eV": 4.26}, "lines": [{"line": "O 1s", "atom": "O1", "which_is": "O in AcOH, bonded to C, and to 2 W of the surface", "atoms_like_it_with_itself": 1, "bond_lengths_ang": {"C": [1.45], "surface W": [2.1, 2.17]}, "height_over_the_clean_face's_outermost_heavy_atom_ang": 1.6, "binding_energy_eV": {"r²SCAN": 531.56, "RPBE": 531.61, "PBEsol": 531.8}, "shifts": [{"from": "free AcOH's O bonded to C", "eV": {"RPBE": -1.8, "PBEsol": -1.55}, "initial-state_part_in_r²SCAN_eV": 2.45, "final-state_part_in_r²SCAN_eV": -4.16}], "in_r²SCAN": {"bader_charge_without_and_with_the_hole_e": [-1.16, -0.76], "species'_gain_of_bader_electrons_with_the_hole": 0.58, "correction_for_the_hole's_images_already_included_eV": 0.0}}, {"line": "C 1s", "atom": "C2", "which_is": "C in AcOH, bonded to 2 O and C, and to W of the surface", "atoms_like_it_with_itself": 1, "bond_lengths_ang": {"O": [1.45, 1.47], "C": [1.5], "surface W": [2.2]}, "height_over_the_clean_face's_outermost_heavy_atom_ang": 2.0, "binding_energy_eV": {"r²SCAN": 286.5, "RPBE": 286.49, "PBEsol": 286.65}, "shifts": [{"from": "free AcOH's C bonded to 2 O and C", "eV": {"r²SCAN": -3.85, "RPBE": -3.79, "PBEsol": -3.6}, "initial-state_part_in_r²SCAN_eV": 0.1, "final-state_part_in_r²SCAN_eV": -3.95}], "in_r²SCAN": {"bader_charge_without_and_with_the_hole_e": [0.58, -0.17], "species'_gain_of_bader_electrons_with_the_hole": 0.67, "correction_for_the_hole's_images_already_included_eV": -0.01}}, {"line": "O 1s", "atom": "O3", "which_is": "O in AcOH, bonded to H and C, and to W of the surface", "atoms_like_it_with_itself": 1, "bond_lengths_ang": {"H": [0.97], "C": [1.47], "surface W": [2.21]}, "height_over_the_clean_face's_outermost_heavy_atom_ang": 2.2, "binding_energy_eV": {"r²SCAN": 533.34, "RPBE": 533.34, "PBEsol": 533.43}, "shifts": [{"from": "free AcOH's O bonded to H and C", "eV": {"r²SCAN": -1.88, "RPBE": -1.99, "PBEsol": -1.79}, "initial-state_part_in_r²SCAN_eV": 1.45, "final-state_part_in_r²SCAN_eV": -3.33}], "in_r²SCAN": {"bader_charge_without_and_with_the_hole_e": [-1.23, -0.82], "species'_gain_of_bader_electrons_with_the_hole": 0.52, "correction_for_the_hole's_images_already_included_eV": -0.01}}, {"line": "C 1s", "atom": "C4", "which_is": "C in AcOH, bonded to 3 H and C", "atoms_like_it_with_itself": 1, "bond_lengths_ang": {"H": [1.09, 1.09, 1.1], "C": [1.5]}, "height_over_the_clean_face's_outermost_heavy_atom_ang": 3.3, "binding_energy_eV": {"r²SCAN": 284.82, "RPBE": 284.88, "PBEsol": 284.83}, "shifts": [{"from": "free AcOH's C bonded to 3 H and C", "eV": {"r²SCAN": -1.84, "RPBE": -1.93, "PBEsol": -1.81}, "initial-state_part_in_r²SCAN_eV": 0.45, "final-state_part_in_r²SCAN_eV": -2.29}], "in_r²SCAN": {"bader_charge_without_and_with_the_hole_e": [-0.04, -1.12], "species'_gain_of_bader_electrons_with_the_hole": 0.45, "correction_for_the_hole's_images_already_included_eV": -0.09}}, {"line": "W 4f7/2", "atom": "W5", "which_is": "surface W bonded to 10 W, and to O of the species", "atoms_like_it_with_itself": 3, "bond_lengths_ang": {"W": "2.68 to 3.20", "species O": [2.21]}, "height_over_the_clean_face's_outermost_heavy_atom_ang": 0.1, "binding_energy_eV": {"r²SCAN": 31.39, "RPBE": 31.39, "PBEsol": 31.4}, "shifts": [{"from": "the substrate's own line", "eV": {"r²SCAN": 0.0, "RPBE": 0.0, "PBEsol": 0.01}, "initial-state_part_in_r²SCAN_eV": 0.17, "final-state_part_in_r²SCAN_eV": -0.17}], "in_r²SCAN": {"bader_charge_without_and_with_the_hole_e": [0.25, -0.31], "range_of_the_like_atoms'_initial-state_shifts_from_this_one_eV": [-0.04, 0.01], "correction_for_the_hole's_images_already_included_eV": 0.0}}, {"line": "W 4f7/2", "atom": "W6", "which_is": "surface W bonded to 10 W, and to C of the species", "atoms_like_it_with_itself": 1, "bond_lengths_ang": {"W": "2.69 to 3.33", "species C": [2.2]}, "height_over_the_clean_face's_outermost_heavy_atom_ang": 0.0, "binding_energy_eV": {"r²SCAN": 31.12, "RPBE": 31.12, "PBEsol": 31.13}, "shifts": [{"from": "the substrate's own line", "eV": {"r²SCAN": -0.27, "RPBE": -0.27, "PBEsol": -0.26}, "initial-state_part_in_r²SCAN_eV": -0.11, "final-state_part_in_r²SCAN_eV": -0.16}], "in_r²SCAN": {"bader_charge_without_and_with_the_hole_e": [0.23, -0.35], "correction_for_the_hole's_images_already_included_eV": 0.0}}], "agreement_of_the_functionals": {"shifts_whose_sign_they_agree_on": 5, "shifts_whose_sign_they_disagree_on": 0, "other_shifts_within_0.1_eV_of_zero_in_one_or_more": 1, "their_mean_span": "0.14 eV, or 9% of the shifts' mean size"}, "clean_face's_top_atoms'_binding_energies_in_r²SCAN_eV": ["W bonded to 10 W, 0.0 Å deep: 31.16", "W bonded to 14 W, 2.2 Å deep: 31.40"], "structure": {"about": "In Å, with z along the outward normal. The atoms with lines are numbered, and the rest of the species and the slab's nearest atoms follow.", "cell_ang": [[10.951, 0.0, 0.0], [-3.65, 10.325, 0.0], [0.0, 0.0, 21.0]], "atoms": ["O1 0.00 0.00 0.00", "C2 1.33 0.40 0.42", "O3 2.10 -0.84 0.59", "C4 1.26 1.11 1.73", "W5 2.71 -1.40 -1.45", "W6 1.83 1.28 -1.53", "H 0.63 2.00 1.63", "H 2.25 1.42 2.04", "H 0.82 0.46 2.50", "H 1.60 -1.49 1.12", "W -0.11 -1.43 -1.54", "W -1.00 1.20 -1.51", "W 3.56 -3.94 -1.57", "W 5.40 -1.35 -1.57", "W 4.52 1.23 -1.59", "W 2.69 2.54 -3.77", "W 0.85 3.80 -1.57", "W 0.85 -0.08 -3.70", "W 1.75 -2.65 -3.72", "W 3.58 -0.07 -3.72", "W 3.59 3.80 -1.59", "W -0.05 2.50 -3.72", "W 4.48 -2.64 -3.73", "W 0.83 -3.96 -1.57", "W 8.12 -1.39 -1.59"]}, "run_times": ["the ground state of a slab in VASP, in PBEsol and then RPBE and then r²SCAN (72 atoms): 3,319 s on 16 vCPUs (AMD EPYC).", "a core hole of a slab in VASP, in PBEsol and then RPBE and then r²SCAN, 6 runs (72 atoms): 4,278 to 8,721 s each on 16 vCPUs (AMD EPYC, Intel Xeon)."]}